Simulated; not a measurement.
{"formula": "PdHf3S6", "space_group": "R-3", "property": "electric field gradients and quadrupole couplings", "method": {"name": "r²SCAN", "program": "dft", "known_error": "These runs use's own PAW data, which differ from the ground state's."}, "notes": ["The gradients are for atoms at rest. Vzz is the tensor's principal value of largest size. A coupling is the size of eQVzz/h, for the isotope's tabulated quadrupole moment Q (Stone, IAEA, INDC(NDS)-0833, 2021). A site's number counts its element's sites in the structure's order.", "Spin–orbit coupling is left out, which can move the gradients at and beside Hf. In our tests it moved some heavy elements' by next to nothing, and Bi's in Bi₂Se₃ by over half."], "caution": "Some of these results are doubtful; see the notes after them.", "structure": {"cell": {"a": 6.283, "c": 18.069}, "sites": [["Pd", "3a", 0, 0, 0], ["Hf", "3b", 0, 0, 0.5], ["Hf", "6c", 0, 0, 0.1698], ["S", "18f", 0.0007, 0.3327, 0.5807]], "relaxed_in": "r²SCAN", "starting_structure": "a calculated one from the Alexandria database"}, "values": {"sites": {"Pd": {"Vzz_1e21_V_per_m2": null}, "Hf1": {"Vzz_1e21_V_per_m2": -2.02, "asymmetry": 0.0, "isotope": "177Hf", "quadrupole_coupling_size_MHz": 165, "highest_NQR_line_MHz": 35.3}, "Hf2": {"Vzz_1e21_V_per_m2": -3.65, "asymmetry": 0.0, "isotope": "177Hf", "quadrupole_coupling_size_MHz": 297, "highest_NQR_line_MHz": 63.7}, "S": {"Vzz_1e21_V_per_m2": 3.48, "asymmetry": 0.25, "Vzz_axis": "towards a neighbouring Pd", "isotope": "33S", "quadrupole_coupling_size_MHz": 5.85, "highest_NQR_line_MHz": 2.95}}}, "ground_state": {"method": "r²SCAN", "program": "dft", "energy_above_hull_meV_per_atom": 57, "magnetic_order": "none"}, "notes_on_the_results": {"notes": ["In 10²¹ V/m², Vzz comes out as +4.38 (asymmetry 0.00) at Pd. That isn't given as a value, since it's what is left of large parts that cancel, on which our codes have disagreed.", "By Löwdin's projections in the DFT code, S's p orbital along the axis of Vzz holds 1.50 electrons, and the two across it 1.56 each on average. These counts move charge from anions to cations, so they compare only between sites with like neighbours, and to about 0.03 electron. In our tests an imbalance of under 0.2 electron followed the gradient poorly.", "At Hf1 and Hf2, a coarser mesh of k-points may change the gradient by up to a quarter, or by 0.04 × 10²¹ V/m² where it is small.", "The remaining notes are on the crystal's structure and ground state.", "The ground state's bands, in r²SCAN, touch or overlap only slightly, and that functional can close a real gap."]}, "run_times": {"this_property": ["r²SCAN single point with electric field gradients (10 atoms, 13×13×13 k-mesh): 46 s on 16 vCPUs (Intel Xeon).", "r²SCAN single point with electric field gradients on a coarser k-mesh as a check (10 atoms, 10×10×10 k-mesh): 1.8 min on 4 vCPUs (Intel Xeon).", "r²SCAN single point (10 atoms, 200 k-points): 16 s on 4 vCPUs (AMD EPYC).", "Together these used 21 vCPU-minutes."]}}